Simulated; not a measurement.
{"formula": "C3H5N3S", "space_group": "P2_1/c", "property": "orbital make-up of the electronic states", "method": {"name": "r²SCAN+rVV10, with Löwdin's projections of the states", "program": "our DFT code", "known_error": "In our tests on 61 crystals, our DFT code and VASP agreed within 0.05 eV on a centre and 1 point on a share nine times in ten, but another choice of orbitals often changes a share by 10 to 60% of itself, and typically moves a centre by 0.1 eV, or by 0.3 for an early metal's d and 0.7 for a metal's p."}, "notes": ["Our DFT code projects the states on free atoms' orbitals, made orthogonal by Löwdin's method, and our own script averages over energy, so counts and shares are approximate.", "A shell's centre is the mean energy of the middle 80% of its filled states, over all its element's atoms, and its marks are the means around their 10% and 90% points. Its count includes its share of the bonds, so a formally empty shell has one too.", "Energies are from the valence-band top, and states are counted down to −12 eV. A shell may have gaps between its marks, so its centre is a mean and needn't be a level. Weight in a distant band can pull a mark far out, and the centre too.", "The shares of the highest filled and the lowest empty state are means over any states that are degenerate with them. Those within 0.3 eV can differ, since a flatter band nearby can outweigh that state.", "The rest of the states lies in shells that aren't named, such as most elements' outer s, or in no orbital, as between the atoms.", "The remaining notes are on the crystal's structure and ground state.", "In a crystal of molecules, the gap in r²SCAN+rVV10 was typically 35 to 45% narrower than by G₀W₀ in our tests."], "caution": "Some of these results are doubtful; see the notes after them.", "structure": {"cell": {"a": 8.332, "b": 6.663, "c": 10.734, "beta": 119.3}, "sites": [["C", "4e", 0.1374, 0.2112, 0.334], ["C", "4e", 0.2268, 0.0182, 0.4004], ["C", "4e", 0.3446, 0.7109, 0.5348], ["H", "4e", -0.0124, 0.1965, 0.279], ["H", "4e", 0.1799, 0.2549, 0.2565], ["H", "4e", 0.1759, 0.1703, 0.9138], ["H", "4e", 0.3708, 0.5555, 0.7081], ["H", "4e", 0.4782, 0.0514, 0.1138], ["N", "4e", 0.3137, 0.5947, 0.8548], ["N", "4e", 0.38, 0.7303, 0.4282], ["N", "4e", 0.394, 0.5539, 0.6227], ["S", "4e", 0.2205, 0.5854, 0.0474]], "relaxed_in": "r²SCAN+rVV10", "starting_structure": "a measured one from the Crystallography Open Database"}, "values": {"filled_shells": {"C 2p": {"electrons_per_atom": 2.5, "centre_eV": -5.62, "lower_mark_eV": -8.8, "upper_mark_eV": -2.4}, "H 1s": {"electrons_per_atom": 0.6, "centre_eV": -6.26, "lower_mark_eV": -9.6, "upper_mark_eV": -3.9}, "N 2p": {"electrons_per_atom": 3.7, "centre_eV": -4.79, "lower_mark_eV": -10.0, "upper_mark_eV": -0.7}, "S 3p": {"electrons_per_atom": 3.9, "centre_eV": -3.84, "lower_mark_eV": -8.2, "upper_mark_eV": -1.8}}, "shares_within_0.3_eV_of_the_valence_band_top_percent": {"N 2p": 72, "C 2p": 20, "S 3p": 5, "H 1s": 2, "the rest": 1}, "shares_within_0.3_eV_of_the_conduction_band_bottom_percent": {"C 2p": 43, "N 2p": 21, "S 3p": 16, "H 1s": 5, "the rest": 14}, "shares_of_the_highest_filled_state_percent": {"N 2p": 73, "C 2p": 19, "S 3p": 6, "H 1s": 2, "the rest": 1}, "shares_of_the_lowest_empty_state_percent": {"C 2p": 37, "S 3p": 19, "N 2p": 18, "H 1s": 7, "the rest": 20}}, "ground_state": {"method": "r²SCAN+rVV10", "program": "our DFT code", "energy_above_hull_meV_per_atom": 193, "magnetic_order": "none"}, "notes_on_the_results": {"notes": ["What a shell has below the lowest energy that is counted, as in the 2s bands of N, O and F, is left out, so its count can be short. That limit may run through a band here, so the marks and centres of N 2p may depend on it."]}, "run_times": {"this_property": ["Our DFT code, r²SCAN+rVV10 single point with density of states (48 atoms, 48 k-points, 378-point k-mesh for the density of states): 67 s on 16 vCPUs (AMD EPYC)."]}}